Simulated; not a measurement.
{"formula": "Ge2AsTe4", "space_group": "C2/m", "property": "orbital make-up of the electronic states", "method": {"name": "r²SCAN+rVV10, with Löwdin's projections of the states", "program": "our DFT code", "known_error": "In our tests on 61 crystals, our DFT code and VASP agreed within 0.05 eV on a centre and 1 point on a share nine times in ten, but another choice of orbitals often changes a share by 10 to 60% of itself, and typically moves a centre by 0.1 eV, or by 0.3 for an early metal's d and 0.7 for a metal's p."}, "notes": ["Our DFT code projects the states on free atoms' orbitals, made orthogonal by Löwdin's method, and our own script averages over energy, so counts and shares are approximate.", "A shell's centre is the mean energy of the middle 80% of its filled states, over all its element's atoms, and its marks are the means around their 10% and 90% points. Its count includes its share of the bonds, so a formally empty shell has one too.", "Energies are from the Fermi level, and states are counted down to −17 eV. A shell may have gaps between its marks, so its centre is a mean and needn't be a level. Weight in a distant band can pull a mark far out, and the centre too.", "Densities of states are of both spins, and are converged to about 5%, except beside narrow peaks and in dips. Those at the Fermi level are averaged over about 0.1 eV, so beside a steep edge they take in its tail.", "The rest of the states lies in shells that aren't named, such as most elements' outer s, or in no orbital, as between the atoms.", "These states are calculated without spin–orbit coupling, which would split Te 5p."], "structure": {"cell": {"a": 15.563, "b": 3.984, "c": 7.045, "beta": 116.33}, "sites": [["Ge", "4i", 0.2548, 0, 0.2811], ["As", "2a", 0, 0, 0], ["Te", "4i", 0.1231, 0, 0.4567], ["Te", "4i", 0.3758, 0, 0.0424]], "relaxed_in": "r²SCAN+rVV10", "starting_structure": "a calculated one from the Alexandria database"}, "values": {"filled_shells": {"Ge 4s": {"electrons_per_atom": 1.8, "centre_eV": -7.69, "lower_mark_eV": -12.0, "upper_mark_eV": -1.5}, "Ge 4p": {"electrons_per_atom": 2.3, "centre_eV": -4.22, "lower_mark_eV": null, "upper_mark_eV": -1.5}, "As 4s": {"electrons_per_atom": 1.9, "centre_eV": -10.88, "lower_mark_eV": -13.7, "upper_mark_eV": -3.6}, "As 4p": {"electrons_per_atom": 3.0, "centre_eV": -4.19, "lower_mark_eV": -9.6, "upper_mark_eV": -1.5}, "Te 5s": {"electrons_per_atom": 1.8, "centre_eV": -11.12, "lower_mark_eV": -13.0, "upper_mark_eV": -6.3}, "Te 5p": {"electrons_per_atom": 4.1, "centre_eV": -2.74, "lower_mark_eV": -6.6, "upper_mark_eV": -0.7}}, "states_at_the_fermi_level_per_eV_per_atom": 0.32, "mean_states_per_eV_per_atom_in_ranges_from_the_fermi_level": {"−1.5 to 0 eV": 0.59, "−0.3 to 0 eV": 0.33, "0 to 0.3 eV": 0.34, "0 to 1.5 eV": 0.32}, "shares_at_the_fermi_level_percent": {"Te 5p": 63, "Ge 4s": 16, "As 4p": 7, "Ge 4p": 7, "As 4s": 3, "Te 5s": 2, "the rest": 3}, "states_at_the_fermi_level_per_eV_per_atom_of_its_element": {"Ge 4s": 0.18, "Ge 4p": 0.073, "As 4s": 0.058, "As 4p": 0.15, "Te 5s": 0.009, "Te 5p": 0.36}}, "ground_state": {"method": "r²SCAN+rVV10", "program": "our DFT code", "energy_above_hull_meV_per_atom": 81, "magnetic_order": "none"}, "notes_on_the_results": {"notes": ["Part of Ge 4p lies far down, among the s bands, which pull its lower mark down to −11.5 eV, so that isn't given as a value.", "Within 1.5 eV of the Fermi level the density of states, per eV and atom and averaged over about 0.1 eV, is highest (0.82) at −1.35 eV. Within 1.5 eV of the Fermi level it is lowest (0.13) at +0.60 eV."]}, "run_times": {"this_property": ["Our DFT code, r²SCAN+rVV10 single point with density of states (7 atoms, 486 k-points, 3,179-point k-mesh for the density of states): 58 s on 16 vCPUs (AMD EPYC)."]}}